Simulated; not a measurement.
{"formula": "CaTiO3", "space_group": "Pm-3m", "property": "Seebeck coefficient against doping and temperature", "of": {"carriers": "electrons"}, "method": {"name": "Boltzmann equation at a constant relaxation time, on r²SCAN's bands with spin–orbit coupling", "program": "The DFT code and BoltzTraP2 26.3.1"}, "notes": ["BoltzTraP2 interpolated the bands from 163 k-points that symmetry leaves distinct, and misses further points near the edges by about 1 meV.", "Each mass is that of one parabolic band with as many electrons and the same conductivity or Seebeck coefficient.", "While one sign of carrier conducts, the coefficient depends on how the relaxation time changes with energy, and not on its length. The second set of values has scattering in proportion to the density of states, which in doped crystals missed measurements by more, nearly always falling short, and sometimes had the wrong sign.", "Doping only moves the Fermi level in the static crystal's bands, which is crude at 10²¹ per cm³. Phonon drag and polarons are left out, and whether the crystal can be so doped or so heated isn't calculated.", "The remaining notes are on the crystal's structure and ground state.", "The gap in r²SCAN is typically 20 to 30% too narrow, by our tests."], "caution": "Some of these results are doubtful; see the notes after them.", "structure": {"cell": {"a": 3.852}, "sites": [["Ca", "1a", 0, 0, 0], ["Ti", "1b", 0.5, 0.5, 0.5], ["O", "3c", 0, 0.5, 0.5]], "relaxed_in": "r²SCAN", "starting_structure": "a calculated one from the Materials Project"}, "values": {"net_doping_per_cm3": [1e+18, 1e+19, 1e+20, 1e+21], "seebeck_coefficient_microvolt_per_K": {"300 K": [-593, -396, -209, -75], "600 K": [-695, -497, -303, -131], "900 K": [-750, -552, -355, -169]}, "seebeck_coefficient_with_scattering_by_density_of_states_microvolt_per_K": {"300 K": [-518, -323, -150, -39], "600 K": [-628, -430, -239, -90], "900 K": [-691, -493, -298, -130]}, "conductivity_over_relaxation_time_1e18_per_ohm_m_s": {"300 K": [0.041, 0.41, 4.1, 39], "600 K": [0.039, 0.39, 3.9, 38], "900 K": [0.038, 0.38, 3.8, 36]}, "fermi_level_above_the_conduction_band_bottom_eV": {"300 K": [-0.11, -0.04, 0.02, 0.16], "600 K": [-0.28, -0.16, -0.03, 0.14], "900 K": [-0.47, -0.29, -0.11, 0.11]}, "conductivity_mass_in_electron_masses": {"300 K": [0.69, 0.69, 0.69, 0.73], "600 K": [0.71, 0.72, 0.72, 0.75], "900 K": [0.75, 0.75, 0.75, 0.78]}, "seebeck_mass_in_electron_masses": {"300 K": [2.2, 2.2, 2.2, 2.6], "600 K": [2.4, 2.4, 2.4, 2.5], "900 K": [2.4, 2.4, 2.4, 2.4]}, "highest_power_factor_over_relaxation_time_1e10_W_per_m_K2_s": {"300 K": 22, "600 K": 64, "900 K": 100}, "doping_at_that_power_factor_per_cm3": {"300 K": 6e+20, "600 K": 9e+20, "900 K": 1e+21}, "seebeck_coefficient_at_that_power_factor_microvolt_per_K": {"300 K": -98, "600 K": -136, "900 K": -169}, "with_a_coefficient_of_at_least_100_microvolt_per_K": {"highest_power_factor_over_relaxation_time_1e10_W_per_m_K2_s": {"300 K": 22}, "doping_at_that_power_factor_per_cm3": {"300 K": 6e+20}, "seebeck_coefficient_at_that_power_factor_microvolt_per_K": {"300 K": -100}}, "gap_of_these_bands_eV": 2.31}, "ground_state": {"method": "r²SCAN", "program": "dft", "energy_above_hull_meV_per_atom": 66, "magnetic_order": "none"}, "notes_on_the_results": {"notes": ["The bands have a gap of 2.31 eV, against a gap of 2.33 eV without spin–orbit coupling.", "Within 0.3 eV of their bottom, the conduction bands have minima at Γ (one valley, shared by 2 bands) and at Γ (one valley, 0.03 eV higher).", "The highest power factor is sought among the dopings of 10¹⁷ to 10²¹ per cm³ that give the coefficient the carriers' own sign, and leave the Fermi level within 0.5 eV of the gap. At 900 K it is still rising at one of those limits. At 300 K its coefficient is under 100 μV/K in size, so the carriers' own conduction of heat would leave a poor thermoelectric.", "The remaining notes are on the crystal's structure and ground state.", "The crystal lies 66 meV per atom above another structure of this formula, a measured one (COD 1567488) in space group Pnma."], "on_the_method": {"known_error": "In our only tests with gaps over 1 eV in r²SCAN, on three oxides and TiCoSb, whose gaps reach 2.2 eV, it fell short of all 14 measured coefficients, typically by a third."}}, "run_times": {"this_property": ["r²SCAN+SOC single point with band energies, 2 runs (5 atoms, 256 k-points): 8 s (bands at 40 k-points) and 8 s (bands at 39 k-points) on 4 vCPUs (AMD EPYC).", "r²SCAN+SOC single point with band energies (5 atoms, 256 k-points, bands at 124 k-points): 8 s on 16 vCPUs (AMD EPYC).", "BoltzTraP2, band interpolation and Boltzmann transport (5 atoms, 7 bands, 163 irreducible k-points): 8 s on 4 vCPUs (AMD EPYC).", "BoltzTraP2, band interpolation and search for valleys (5 atoms, 7 bands, 163 irreducible k-points): 4 s on 4 vCPUs (AMD EPYC).", "Together these used 4.0 vCPU-minutes."]}}